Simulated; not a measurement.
{"material": "amorphous SiO₂/largely crystalline HfO₂ with an oxide layer of 50% Ge and 50% Ti", "family": "dipole layers between amorphous silica and largely crystalline hafnia", "design": {"dopant": "Ge", "codopant": "Ti", "share": 50}, "added_cations_1e14_per_cm2": {"Ge": 3.63, "Ti": 3.63}, "method": "Learned potentials made this structure. NEP89 quenched the two films, and PET-MAD relaxed them, and then, with every mass set to 25 u, melted the middle of the stack at 5000 K, held it at 3200 K for 4.5 ps, cooled it to 1400 K in 9 ps and then to 100 K, and relaxed it. r²SCAN at 500 eV (PAW, Γ point, dipole correction) then relaxed it for up to 12 steps, towards 0.12 eV/Å. Atoms tagged 0 stayed where the potentials put them, and those tagged 2 moved as one body. The undoped stacks' and crystalline oxides' values were calculated beforehand in the DFT code, with the same PAW files. A threshold shift is the vacuum step of a blank, which is the same stack with a layer of HfO₂, less this stack's.", "check_against_measurements": "This method missed its check: for six elements, differences between mean shifts were 0.32 V off, where 0.25 was allowed and predicting no change gives 0.44. That supports a large change's direction, and not its size. The other quantities are unchecked. No measured shift was compared for Ge. Measured with Ti alone, in other stacks: about +0.25 V for 1 nm of its oxide (Maeng et al., Applied Physics Letters 96, 082905, 2010).", "limits": "There is no silicon channel, gate metal or fixed charge, and the layer was put at the interface by hand. The potentials have no explicit long-range electrostatics. PET-MAD's energies favour large dipoles more than r²SCAN's do, so it probably exaggerates differences between layers. The slab's free faces can set its gap. The melt's height is fixed by an assumed volume for each oxide, which the added thickness mostly repeats.", "note": "This is one small glass. Its step scatters from glass to glass by 0.6 to 1.2 V, depending on the layer, so only the mean of many is a prediction. A state's shares are as the DFT code divides it among the atoms, and another division would give other shares.", "zero_of_the_shifts": "The blank only adds HfO₂ to HfO₂, which should shift nothing, yet its vacuum step lies 0.26 ± 0.05 V from that of the stack with no layer, for an unknown cause. So the zero of these shifts is unsure by about that much, and those from the blank were mostly more negative than the measured ones. This layer's mean shift is negative from the blank and positive from the stack with no layer, so the calculation doesn't show which way it moves a threshold.", "threshold_shift_of_all_cells_V": {"mean": -0.12, "standard_error": 0.07, "cells": 124, "mean_from_the_stack_with_no_layer": 0.134}, "r2SCAN": {"vacuum_step_hafnia_less_silica_eV": -1.356, "slab_gap_eV": 3.203, "highest_filled_state_shares": {"O": 0.95, "Si": 0.0, "Hf": 0.05, "Ti": 0.0, "Ge": 0.0}, "lowest_empty_state_shares": {"O": 0.23, "Si": 0.0, "Hf": 0.05, "Ti": 0.72, "Ge": 0.0}, "threshold_shift_V": 0.005, "largest_force_left_eV_per_angstrom": 0.098, "dopants": {"Ge": {"effective_coordination_number": 3.95, "oxygen_bond_angstrom": 1.758, "share_of_its_oxygens_on_Si": 0.36, "share_of_its_oxygens_on_Hf": 0.36}, "Ti": {"effective_coordination_number": 4.3, "oxygen_bond_angstrom": 1.864, "share_of_its_oxygens_on_Si": 0.12, "share_of_its_oxygens_on_Hf": 0.76}}, "Si_O_Si_bridges": 43, "oxygens_on_one_Si": 10, "O_O_bonds": 0}, "structure_from_the_learned_potentials": {"cell_angstrom": [10.5, 10.5, 29.0], "elements": "O O O O Si O O Si O Si O Si O O O O O Si Si O O Si Si Si O Si O O O Si O O O Si Si O O O Si O Si O O Si O Si O O Si O O O O O Si O O O O O O Si O Si Si O O O Si O O Si O O Hf O O O O O Hf O Hf Hf O O O Hf Hf O Hf Hf O O Hf Hf O O O O O O O O O Hf O O Hf Hf O O O O O O O Hf O O O Hf Hf Hf O Hf Hf O O O Hf O O O Hf O O O Hf O Hf O Hf O O O O O Ti O O O Ti O Ge O O Ge O O O Ti Ge O O O Ge Ti", "tags": "111010101100111010101010011111110101000001110000000000011001110011110001112212122212112122222111111122121221212212112121112111222212211221112122111111111111111111111111", "positions_angstrom": [[2.938, 7.827, 9.642], [8.018, 8.475, 9.619], [9.716, 2.094, 12.073], [5.884, 2.443, 5.531], [3.016, 2.112, 11.382], [0.564, 1.267, 5.446], [6.33, 0.165, 12.619], [8.22, 1.629, 8.331], [8.699, 6.014, 9.449], [5.692, 6.251, 11.524], [4.979, 0.571, 7.296], [3.121, 4.092, 7.714], [4.206, 9.787, 11.41], [0.187, 8.028, 9.73], [3.099, 6.788, 14.12], [8.508, 2.124, 5.291], [9.642, 10.194, 10.922], [9.2, 8.319, 5.908], [1.569, 8.499, 9.044], [8.0, 7.351, 5.302], [5.8, 0.789, 9.985], [5.835, 0.018, 8.549], [9.388, 8.638, 10.523], [1.862, 1.843, 8.808], [3.276, 1.653, 5.662], [4.461, 7.733, 9.084], [8.506, 1.897, 9.87], [3.186, 4.868, 9.212], [9.148, 7.476, 11.655], [2.034, 7.021, 12.877], [9.694, 4.781, 11.507], [1.938, 8.607, 12.497], [7.012, 6.582, 7.579], [8.707, 5.984, 11.082], [3.934, 6.487, 6.201], [1.777, 9.928, 9.838], [9.583, 1.3, 7.528], [5.411, 6.386, 5.506], [4.66, 1.943, 6.481], [0.157, 7.94, 5.259], [6.974, 6.236, 5.978], [2.473, 3.605, 11.498], [3.151, 1.824, 9.773], [9.712, 3.609, 12.633], [1.915, 0.639, 7.716], [9.534, 1.0, 5.924], [1.792, 3.168, 7.846], [2.84, 7.321, 5.341], [8.152, 7.243, 8.539], [7.395, 0.229, 8.143], [2.162, 9.77, 5.456], [4.149, 7.168, 7.642], [7.429, 4.682, 5.66], [3.195, 5.057, 6.426], [1.643, 8.293, 5.838], [8.389, 3.87, 13.526], [5.422, 6.922, 10.068], [9.048, 9.944, 5.657], [7.467, 2.858, 7.573], [7.203, 5.687, 11.601], [4.655, 4.998, 11.5], [5.254, 0.536, 11.475], [4.41, 3.12, 7.57], [1.981, 0.748, 6.071], [3.161, 4.935, 10.865], [0.572, 1.801, 9.8], [5.292, 9.06, 8.787], [2.322, 6.143, 11.549], [7.337, 3.072, 5.965], [9.196, 7.953, 7.511], [1.437, 8.235, 7.435], [9.794, 1.32, 10.675], [9.399, 3.168, 18.085], [1.049, 7.058, 16.95], [2.17, 0.592, 23.313], [0.418, 6.99, 23.738], [5.2, 3.863, 17.608], [2.174, 9.839, 21.729], [8.805, 0.522, 17.237], [5.671, 9.846, 21.726], [9.169, 0.593, 23.311], [5.671, 7.319, 21.926], [9.111, 10.342, 19.57], [5.67, 0.596, 23.31], [5.989, 5.542, 14.881], [7.332, 8.336, 16.442], [5.67, 2.069, 21.92], [5.601, 4.461, 19.432], [7.422, 8.433, 22.209], [7.421, 4.55, 23.682], [5.67, 5.845, 23.314], [0.422, 3.178, 22.211], [3.922, 4.55, 23.686], [0.453, 0.551, 19.403], [7.251, 7.699, 18.354], [10.332, 6.904, 15.253], [5.227, 0.874, 17.551], [8.668, 6.213, 18.676], [5.476, 8.94, 18.163], [3.84, 0.674, 19.843], [0.421, 4.548, 23.683], [9.171, 7.314, 21.917], [0.648, 8.535, 20.052], [7.424, 6.993, 23.736], [4.112, 7.008, 16.584], [7.421, 3.182, 22.209], [2.171, 7.311, 21.923], [7.333, 8.773, 20.052], [3.919, 8.431, 22.213], [9.278, 4.374, 19.572], [7.421, 9.8, 23.684], [0.419, 9.798, 23.68], [7.367, 3.743, 20.012], [2.171, 2.061, 21.922], [3.786, 8.468, 20.126], [2.246, 3.832, 17.701], [3.918, 6.991, 23.741], [4.409, 2.514, 16.373], [9.172, 2.064, 21.922], [0.837, 5.026, 15.704], [3.916, 3.61, 20.1], [2.058, 4.328, 19.597], [3.92, 3.182, 22.211], [4.979, 7.238, 14.666], [9.857, 8.824, 15.415], [0.028, 7.302, 18.649], [2.17, 5.842, 23.315], [5.67, 4.597, 21.728], [3.92, 1.741, 23.737], [3.922, 9.8, 23.686], [2.192, 10.105, 19.659], [7.42, 1.743, 23.735], [9.168, 9.842, 21.726], [10.492, 2.22, 15.721], [5.679, 10.421, 19.618], [9.172, 4.591, 21.725], [0.42, 1.74, 23.741], [0.446, 3.256, 20.164], [2.617, 5.519, 16.659], [0.455, 5.656, 19.616], [9.17, 5.844, 23.309], [2.931, 6.101, 18.714], [0.422, 8.428, 22.208], [2.173, 4.59, 21.73], [0.592, 6.693, 13.498], [3.112, 3.804, 15.345], [5.69, 6.441, 18.956], [5.435, 1.825, 14.839], [4.062, 7.587, 18.549], [9.138, 8.764, 18.256], [5.043, 9.463, 15.071], [5.448, 7.287, 12.734], [1.23, 3.395, 15.092], [4.505, 1.896, 11.964], [2.468, 9.859, 11.451], [7.416, 0.867, 19.648], [8.689, 5.886, 15.473], [8.484, 9.627, 16.086], [7.673, 3.117, 16.057], [3.105, 0.924, 16.215], [2.893, 9.184, 17.888], [7.564, 4.591, 14.968], [9.041, 2.226, 16.701], [0.611, 3.69, 13.456], [7.745, 0.141, 14.86], [2.067, 0.969, 12.072], [6.1, 0.302, 14.349], [4.145, 10.112, 16.779]]}, "structure_after_r2SCAN": {"cell_angstrom": [10.5, 10.5, 29.0], "elements": "O O O O Si O O Si O Si O Si O O O O O Si Si O O Si Si Si O Si O O O Si O O O Si Si O O O Si O Si O O Si O Si O O Si O O O O O Si O O O O O O Si O Si Si O O O Si O O Si O O Hf O O O O O Hf O Hf Hf O O O Hf Hf O Hf Hf O O Hf Hf O O O O O O O O O Hf O O Hf Hf O O O O O O O Hf O O O Hf Hf Hf O Hf Hf O O O Hf O O O Hf O O O Hf O Hf O Hf O O O O O Ti O O O Ti O Ge O O Ge O O O Ti Ge O O O Ge Ti", "tags": "111010101100111010101010011111110101000001110000000000011001110011110001112212122212112122222111111122121221212212112121112111222212211221112122111111111111111111111111", "positions_angstrom": [[2.945, 7.8, 9.642], [8.019, 8.454, 9.634], [9.723, 2.041, 12.067], [5.884, 2.443, 5.531], [3.047, 2.061, 11.379], [0.564, 1.267, 5.446], [6.347, 0.034, 12.638], [8.22, 1.629, 8.331], [8.733, 6.005, 9.424], [5.723, 6.205, 11.518], [4.979, 0.571, 7.296], [3.121, 4.092, 7.714], [4.207, 9.716, 11.43], [0.2, 8.008, 9.724], [3.123, 6.711, 14.115], [8.508, 2.124, 5.291], [9.648, 10.161, 10.911], [9.2, 8.319, 5.908], [1.582, 8.486, 9.046], [8.0, 7.351, 5.302], [5.806, 0.731, 10.013], [5.835, 0.018, 8.549], [9.402, 8.601, 10.525], [1.862, 1.843, 8.808], [3.276, 1.653, 5.662], [4.47, 7.73, 9.088], [8.513, 1.882, 9.87], [3.195, 4.851, 9.214], [9.175, 7.425, 11.645], [2.044, 6.965, 12.896], [9.722, 4.728, 11.493], [1.93, 8.556, 12.522], [7.012, 6.582, 7.579], [8.74, 5.938, 11.057], [3.934, 6.487, 6.201], [1.794, 9.906, 9.854], [9.583, 1.3, 7.528], [5.411, 6.386, 5.506], [4.66, 1.943, 6.481], [0.157, 7.94, 5.259], [6.974, 6.236, 5.978], [2.524, 3.561, 11.508], [3.158, 1.803, 9.765], [9.748, 3.555, 12.623], [1.915, 0.639, 7.716], [9.534, 1.0, 5.924], [1.792, 3.168, 7.846], [2.84, 7.321, 5.341], [8.152, 7.243, 8.539], [7.395, 0.229, 8.143], [2.162, 9.77, 5.456], [4.149, 7.168, 7.642], [7.429, 4.682, 5.66], [3.195, 5.057, 6.426], [1.643, 8.293, 5.838], [8.446, 3.828, 13.539], [5.427, 6.937, 10.095], [9.048, 9.944, 5.657], [7.467, 2.858, 7.573], [7.232, 5.635, 11.552], [4.689, 4.954, 11.478], [5.271, 0.45, 11.505], [4.41, 3.12, 7.57], [1.981, 0.748, 6.071], [3.186, 4.898, 10.866], [0.575, 1.776, 9.796], [5.298, 9.049, 8.757], [2.351, 6.106, 11.556], [7.337, 3.072, 5.965], [9.196, 7.953, 7.511], [1.437, 8.235, 7.435], [9.798, 1.282, 10.663], [9.36, 3.086, 18.108], [1.053, 6.816, 17.066], [2.138, 0.473, 23.412], [0.386, 6.871, 23.836], [5.192, 3.668, 17.713], [2.142, 9.72, 21.827], [8.839, 0.382, 17.292], [5.639, 9.727, 21.824], [9.137, 0.474, 23.41], [5.638, 7.2, 22.025], [9.101, 10.182, 19.672], [5.638, 0.477, 23.408], [6.036, 5.407, 14.954], [7.344, 8.175, 16.544], [5.638, 1.95, 22.018], [5.573, 4.309, 19.527], [7.389, 8.314, 22.308], [7.389, 4.431, 23.781], [5.638, 5.726, 23.413], [0.39, 3.059, 22.31], [3.89, 4.43, 23.784], [0.447, 0.394, 19.503], [7.238, 7.543, 18.449], [10.401, 6.71, 15.321], [5.249, 0.666, 17.602], [8.658, 6.074, 18.781], [5.473, 8.759, 18.257], [3.828, 0.507, 19.897], [0.388, 4.429, 23.781], [9.139, 7.195, 22.015], [0.621, 8.38, 20.139], [7.391, 6.874, 23.835], [4.102, 6.825, 16.641], [7.389, 3.063, 22.307], [2.138, 7.192, 22.022], [7.319, 8.622, 20.151], [3.887, 8.312, 22.312], [9.251, 4.232, 19.651], [7.389, 9.681, 23.783], [0.387, 9.679, 23.778], [7.342, 3.606, 20.112], [2.138, 1.942, 22.02], [3.769, 8.301, 20.212], [2.191, 3.667, 17.816], [3.886, 6.872, 23.84], [4.496, 2.293, 16.424], [9.14, 1.945, 22.02], [0.937, 4.863, 15.686], [3.894, 3.468, 20.21], [2.035, 4.184, 19.7], [3.888, 3.063, 22.309], [4.993, 7.082, 14.706], [9.915, 8.614, 15.584], [0.005, 7.147, 18.731], [2.138, 5.723, 23.413], [5.638, 4.478, 21.826], [3.888, 1.622, 23.836], [3.89, 9.68, 23.785], [2.181, 9.945, 19.741], [7.387, 1.624, 23.833], [9.136, 9.723, 21.825], [10.526, 2.105, 15.762], [5.67, 10.237, 19.711], [9.139, 4.472, 21.824], [0.388, 1.62, 23.839], [0.405, 3.124, 20.256], [2.646, 5.296, 16.768], [0.441, 5.518, 19.705], [9.138, 5.725, 23.407], [2.966, 5.92, 18.82], [0.389, 8.308, 22.307], [2.141, 4.471, 21.828], [0.609, 6.603, 13.528], [3.156, 3.588, 15.458], [5.688, 6.274, 19.032], [5.501, 1.606, 14.882], [4.049, 7.422, 18.622], [9.118, 8.632, 18.342], [5.091, 9.277, 15.12], [5.511, 7.174, 12.792], [1.286, 3.221, 15.073], [4.525, 1.817, 11.98], [2.469, 9.807, 11.471], [7.398, 0.702, 19.718], [8.754, 5.706, 15.585], [8.525, 9.444, 16.188], [7.699, 2.931, 16.049], [3.15, 0.746, 16.252], [2.891, 9.012, 17.96], [7.607, 4.453, 15.017], [9.073, 2.082, 16.746], [0.655, 3.577, 13.446], [7.812, -0.123, 14.871], [2.093, 0.927, 12.081], [6.165, 0.084, 14.38], [4.152, 9.913, 16.836]]}, "run_times": ["melt and quench of 2 cells with the learned potential PET-MAD, 64 runs (168 atoms): 2,103 to 5,665 s each on 4 vCPUs (AMD EPYC, Intel Xeon).", "r²SCAN relaxation, 126 runs (168 atoms): 106 to 608 s each on 16 vCPUs (AMD EPYC, Intel Xeon).", "HSE06 single point, 4 runs (168 atoms): 455 to 755 s each on 16 vCPUs (AMD EPYC)."]}